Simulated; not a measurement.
{"material": "A free film of monoclinic (P2₁/c) ZrO2 with (-111) faces, 5 layers of cations thick, at its crystal's own lattice, with 2 × (H2O taken up) on each face of the cell", "series": ["A free film of monoclinic (P2₁/c) ZrO2 with (-111) faces, 5 layers of cations thick, at its crystal's own lattice, with both faces ended alike. What changes is the ending.", "A free film of a compound in the phase monoclinic (P2₁/c) with (-111) faces, 5 layers of cations thick, at its crystal's own lattice, with 2 × (H2O taken up) on each face of the cell. What changes is the compound.", "A free film of monoclinic (P2₁/c) ZrO2 with (-111) faces, 5 layers of cations thick, at its crystal's own lattice, with n × (H2O taken up) on each face of the cell. What changes is the number n.", "A free film of monoclinic (P2₁/c) ZrO2 with (-111) faces, at its crystal's own lattice, with 2 × (H2O taken up) on each face of the cell. What changes is the thickness.", "A free film of ZrO2 with faces that come from the fluorite cube's {111}, 5 layers of cations thick, at its crystal's own lattice, with 2 × (H2O taken up) on each face of the cell. What changes is the phase and its face."], "method": "Plane-wave PAW DFT in VASP 6.6.1, with static nuclei and a 600 eV cutoff, on a neutral periodic film of Zr20O44H8 with 14 Å of vacuum and a dipole correction. It was cut from the crystal's r²SCAN+rVV10 structure (indexed on a cell of 5.130, 5.234 and 5.291 Å at 90.0°, 99.1° and 90.0°), with a face of 6.760 × 7.328 Å at 63.6°. Energies are on a 1×2 k-mesh that is shifted off Γ. Levels are on a 2×2 one with Γ, which can miss a band's edge, and so are HSE06's energies, as differences from r²SCAN+rVV10's. One-shot HSE06 is HSE06's energy and levels on r²SCAN+rVV10's orbitals, without self-consistency. There is no vibrational energy, substrate or electrode. The learned potential PET-MAD, with an electrostatic term of ours, relaxed 543 arrangements of a face on 1 cut of the crystal, with the inside held, and then 48 whole films. With its steps, r²SCAN+rVV10 relaxed 3 structures, and this is the lowest that keeps the phase. The others ended +0.09 and +0.10 eV from it. No larger cell was searched, and no other phase unless the film fell into it. Every atom was free, with no symmetry. The other functionals' values are single points on that structure and on its crystal's. By our own marks, a film keeps its phase if at most a twentieth of its middle layers' bonds break, as few are new, and as vectors they lie within 0.42 Å of the crystal's on average. A bond that moves by over 1.2 Å counts as broken.", "known_errors": ["r²SCAN+rVV10's adsorption energies of water, with no vibrations, against 10 heats measured on oxides' powders: 39% off on average (our mark is 25%), and 10 are too large in size; the changes between them are 59% off (mark 50%), and 26 of 33 go the right way. This missed our marks.", "r²SCAN+rVV10's adsorption energies of water and ammonia, with no vibrations, against 6 from thermal desorption off single faces of TiO2 and MgO: 24% off on average (our mark is 25%), and 5 are too large in size; the changes between them are 40% off (mark 50%), and 6 of 6 go the right way. This met our marks.", "r²SCAN+rVV10's surface energies with water, against 7 measured on powders: 62% off on average (our mark is 25%), and 0 are too large in size; the changes between them are 92% off (mark 50%), and 13 of 17 go the right way. This missed our marks.", "The crystals' ionisation energies in HSE06, one-shot or self-consistent, against 9 from photoemission on oxides and GaN: 7% off on average (our mark is 10%), and 3 are too large in size; the changes between them are 71% off (mark 50%), and 24 of 27 go the right way. This missed our marks.", "A search with twice the effort, from another seed, found a lower form, by over 0.02 J/m², in 3 of 34 films with an ending or moved ions that keep their phase. The largest gain was 0.09 J/m², or 8% of their mean surface energy.", "The records give the forms so found, but a film with no such start may have missed as much.", "With hydrogen on the faces, the levels depend on which of several nearly tied arrangements is lowest. In 33 of our first 94 watered films with several forms, those within 0.1 eV of each other differed by over 0.5 eV in the vacuum's step, and by up to 1.9 eV, or 30% of an ionisation energy.", "In PBEsol, Quantum ESPRESSO's energies for each area differ from VASP's by 1.1% on average, in 82 of our bare films.", "On average over the 319 of our bare ZrO2 films that had both, one-shot HSE06 differs from self-consistent HSE06 by 0.2% in the energy for each area, +0.05 eV (+0.6%) in the ionisation energy and +0.12 eV (+2.4%) in the gap."], "thickness_at_the_crystal's_density_nm": 1.58, "r²SCAN+rVV10_phase": "Of the 50 bonds that its middle has as cut, it has broken 0, and it has made 0 new. As vectors they lie 0.05 Å from the crystal's. The coordination there is 6.7. So it keeps its phase.", "energies": {"about": "The film's energy over that of its crystal and the gases, for the area of its two faces, so it's their mean. The cell takes up 4 H2O, as free molecules at 0 K.", "surface_energy_J_per_m2": {"r²SCAN+rVV10": 0.323, "r²SCAN": 0.204, "PBEsol": 0.168, "LDA": 0.116, "one-shot HSE06": 0.22, "spread_as_percent_of_the_main_value": 64}, "the_compound's_usual_phase": "monoclinic (P2₁/c)", "the_film's_energy_over_that_phase's_crystal_and_the_gases_meV_per_cation": {"r²SCAN+rVV10": 89.6, "r²SCAN": 56.6, "PBEsol": 46.6, "LDA": 32.1, "one-shot HSE06": 60.9}, "coverage": "4.51 × (H2O taken up) per nm²", "energy_of_the_change_from_the_bare_film_eV": {"for": "each (H2O taken up)", "r²SCAN+rVV10": -1.439, "r²SCAN": -1.296, "PBEsol": -1.266, "LDA": -1.631, "one-shot HSE06": -1.141, "methods_agree_on_the_sign": "yes"}}, "r²SCAN+rVV10_stress": {"about": "The film's stress beyond its crystal's, as the mean of its two faces. It's positive where a face would shrink, and x is along the cell's first axis.", "surface_stress_N_per_m": {"xx": 1.73, "yy": 2.13, "xy": -0.62}}, "levels_eV": {"the_top's_vacuum_over_the_bottom's": {"r²SCAN+rVV10": 0.0, "r²SCAN": 0.0, "PBEsol": 0.0, "LDA": 0.0}, "about_the_edges": "Against the vacuum beside each face. The film's own edges are its last filled and first empty levels, wherever in the film they lie. The crystal's edges are those of the bulk, placed by the mean potential at the middle layers' cations, so they leave out surface states and confinement.", "the_film's_own_edges": {"r²SCAN+rVV10": {"top": {"ionisation_energy": 6.61, "electron_affinity": 2.38}, "bottom": {"ionisation_energy": 6.61, "electron_affinity": 2.38}, "gap": 4.23}, "one-shot HSE06": {"top": {"ionisation_energy": 7.34, "electron_affinity": 1.94}, "bottom": {"ionisation_energy": 7.34, "electron_affinity": 1.94}, "gap": 5.4}}, "the_crystal's_edges": {"r²SCAN+rVV10": {"top": {"ionisation_energy": 6.62, "electron_affinity": 2.47}, "bottom": {"ionisation_energy": 6.62, "electron_affinity": 2.47}, "gap": 4.15}, "one-shot HSE06": {"top": {"ionisation_energy": 7.35, "electron_affinity": 2.04}, "bottom": {"ionisation_energy": 7.35, "electron_affinity": 2.04}, "gap": 5.31}}, "change_in_the_crystal's_ionisation_energy_from_the_bare_film_as_the_faces'_mean": {"r²SCAN+rVV10": -0.54, "one-shot HSE06": -0.54, "methods_agree_on_the_sign": "yes"}}, "r²SCAN+rVV10_structure": {"about": "Coordinations are Hoppe's effective ones, with their weighted bond lengths. An anion's charge is Bader's, with its hydrogens'. A face's anions are those down to 1.2 Å under its outer layer of cations.", "space_group_within_0.05_A": "P-1", "its_cut_leaves_two_like_faces": true, "the_crystal": {"coordination": 6.7, "bond_A": 2.143, "bader_charge_e": 2.68, "anions": ["4 O on 3 cations at 2.10 Å, -1.31 e", "4 O on 4 cations at 2.21 Å, -1.36 e"]}, "layers_of_cations_from_the_top": {"coordination": [6.5, 6.7, 6.7, 6.7, 6.5], "bond_A": [2.146, 2.142, 2.141, 2.142, 2.146], "bader_charge_e": [2.67, 2.68, 2.68, 2.68, 2.67]}, "spacings_between_them_A": [3.166, 3.172, 3.173, 3.165], "their_changes_from_the_crystal's_percent": [0.2, 0.4, 0.4, 0.2], "each_face's_anions_and_any_foreign_ones_inside": {"top": ["4 O on 3 cations at 2.14 Å, -1.32 e", "2 O on 4 cations at 2.19 Å, -1.36 e", "1 OH on 1 cation at 2.10 Å, -0.70 e", "1 OH on 2 cations at 2.21 Å, -0.70 e", "1 OH2 on 1 cation at 2.31 Å, +0.01 e"], "bottom": ["4 O on 3 cations at 2.14 Å, -1.32 e", "2 O on 4 cations at 2.19 Å, -1.36 e", "1 OH on 1 cation at 2.10 Å, -0.70 e", "1 OH on 2 cations at 2.21 Å, -0.70 e", "1 OH2 on 1 cation at 2.31 Å, +0.01 e"]}, "cell_A": [[6.76, 0.0, 0.0], [3.255, 6.566, 0.0], [0.0, 0.0, 31.8]], "fractional_positions": {"H": "0.5509 0.7639 0.7803; 0.9914 0.8611 0.7757; 0.2429 0.7081 0.7740; 0.7169 0.3670 0.7555; 0.9995 0.5287 0.2445; 0.4740 0.1870 0.2260; 0.7255 0.0342 0.2243; 0.1663 0.1310 0.2197", "O": "0.0895 0.7174 0.7727; 0.4846 0.6982 0.7631; 0.7737 0.2347 0.7418; 0.1599 0.3425 0.7238; 0.6998 0.8828 0.7192; 0.3910 0.5174 0.7016; 0.1200 0.9007 0.6994; 0.7984 0.5393 0.6788; 0.3575 0.0606 0.6704; 0.7192 0.1832 0.6601; 0.0831 0.6151 0.6394; 0.4543 0.7193 0.6270; 0.0128 0.2421 0.6215; 0.6930 0.8910 0.6040; 0.4161 0.2685 0.5951; 0.0994 0.9149 0.5783; 0.6602 0.4356 0.5725; 0.0198 0.5534 0.5611; 0.3946 0.9721 0.5387; 0.7541 0.0906 0.5270; 0.3153 0.6112 0.5217; 0.9967 0.2591 0.5056; 0.7208 0.6360 0.4944; 0.4022 0.2839 0.4783; 0.9632 0.8046 0.4730; 0.3226 0.9231 0.4613; 0.6974 0.3420 0.4389; 0.0571 0.4597 0.4275; 0.6178 0.9804 0.4217; 0.3010 0.6269 0.4049; 0.0241 0.0045 0.3960; 0.7042 0.6533 0.3785; 0.2628 0.1762 0.3730; 0.6339 0.2803 0.3606; 0.9977 0.7123 0.3399; 0.3594 0.8349 0.3296; 0.9185 0.3562 0.3211; 0.5969 0.9948 0.3006; 0.3257 0.3782 0.2984; 0.0170 0.0126 0.2808; 0.5568 0.5531 0.2762; 0.9429 0.6611 0.2582; 0.2326 0.1967 0.2369; 0.6274 0.1778 0.2273", "Zr": "0.5108 0.2061 0.7068; 0.0337 0.6537 0.7036; 0.4785 0.7560 0.6982; 0.0039 0.2045 0.6887; 0.8126 0.5817 0.6110; 0.3392 0.0258 0.6020; 0.7733 0.1300 0.5965; 0.2973 0.5769 0.5895; 0.1164 0.9491 0.5108; 0.6410 0.3974 0.5023; 0.0767 0.4977 0.4977; 0.6008 0.9460 0.4892; 0.4201 0.3183 0.4104; 0.9440 0.7653 0.4034; 0.3777 0.8698 0.3980; 0.9044 0.3140 0.3890; 0.7128 0.6911 0.3113; 0.2382 0.1395 0.3018; 0.6830 0.2418 0.2964; 0.2061 0.6894 0.2932"}}, "run_times": ["a crystal's r²SCAN+rVV10 relaxation in VASP, with steps from PET-MAD (12 atoms): 274 s on 16 vCPUs (AMD EPYC).", "a search of the faces with the learned potential PET-MAD, 5 runs (60 to 72 atoms): 151 to 703 s each on 16 vCPUs (AMD EPYC).", "a film's r²SCAN+rVV10 relaxation in VASP, with steps from PET-MAD, 4 runs (60 to 72 atoms): 602 to 1,037 s each on 16 vCPUs (AMD EPYC).", "relaxations with the learned potential PET-MAD, 2 runs (60 to 72 atoms): 33 to 57 s each on 8 vCPUs (AMD EPYC, Intel Xeon).", "a film's single points in VASP, in r²SCAN+rVV10, r²SCAN, PBEsol and the LDA, with Bader's charges by critic2, 2 runs (60 to 72 atoms): 1,135 to 2,171 s each on 16 vCPUs (AMD EPYC).", "a film's one-shot HSE06 single point in VASP, after one in r²SCAN+rVV10 (72 atoms): 1,235 s on 32 vCPUs (AMD EPYC).", "a crystal's single points in VASP, in r²SCAN+rVV10, r²SCAN, PBEsol and the LDA, with Bader's charges by critic2 (12 atoms): 253 s on 8 vCPUs (AMD EPYC).", "a crystal's one-shot HSE06 single point in VASP, after one in r²SCAN+rVV10, 2 runs (12 atoms): 197 to 276 s each on 8 vCPUs (AMD EPYC).", "a crystal's single points in VASP, in r²SCAN+rVV10, r²SCAN, PBEsol and the LDA, with Bader's charges by critic2 (12 atoms): 179 s on 16 vCPUs (AMD EPYC).", "a film's one-shot HSE06 single point in VASP, after one in r²SCAN+rVV10 (60 atoms): 1,290 s on 16 vCPUs (AMD EPYC).", "a molecule's r²SCAN+rVV10 relaxation in VASP, and its single points in the other functionals (3 atoms): 457 s on 16 vCPUs (AMD EPYC)."]}